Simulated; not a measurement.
{"formula": "Sr2Pt4Ge3As", "space_group": "P-4m2", "property": "plasma frequency and Fermi velocity", "method": {"name": "r²SCAN", "program": "The DFT code and BoltzTraP2 26.3.1", "known_error": "In our tests on 28 metals, its plasma frequencies missed the measured ones by 13% in the median and were mostly too high, most of all in the magnets Fe and FeSn, at 1.7 and 2.6 times the measured."}, "notes": ["BoltzTraP2 interpolated the bands from 270 irreducible k-points. The sums over the Fermi surface are at 300 K, without spin–orbit coupling. The plasma frequency is Drude's, unscreened. All electrons are taken to have one mean free path λ, which isn't calculated. Correlations that make electrons heavier are left out."], "values": {"plasma_frequency_eV": 4.54, "rms_fermi_velocity_1e5_m_per_s": 6.12, "resistivity_times_mean_free_path_1e-16_ohm_m2": 15.3, "lowest_plasma_frequency_eV": 2.5, "highest_plasma_frequency_eV": 5.28, "resistivity_times_mean_free_path_along_best_axis_1e-16_ohm_m2": 11.0, "resistivity_times_mean_free_path_along_worst_axis_1e-16_ohm_m2": 74.7}, "structure": {"cell": {"a": 4.473, "c": 9.907}, "sites": [["Sr", "2g", 0, 0.5, 0.2546], ["Pt", "1a", 0, 0, 0], ["Pt", "1b", 0.5, 0.5, 0], ["Pt", "2g", 0, 0.5, 0.6225], ["Ge", "1c", 0.5, 0.5, 0.5], ["Ge", "2g", 0, 0.5, 0.8773], ["As", "1d", 0, 0, 0.5]], "relaxed_in": "r²SCAN", "starting_structure": "a calculated one from the Alexandria database"}, "ground_state": {"method": "r²SCAN", "program": "dft", "energy_above_hull_meV_per_atom": 26, "magnetic_order": "none"}, "notes_on_the_results": {"notes": ["The plasma frequency is 5.28 eV in the ab plane and 2.50 along c, with a root mean square of 4.54. On their own k-mesh, these sums have 0.42 states per eV and atom at the Fermi level.", "The resistivity times λ is 11.0 × 10⁻¹⁶ Ω m² in the ab plane and 74.7 along c, with a harmonic mean of 15.3."]}, "run_times": {"this_property": ["r²SCAN single point with band energies (10 atoms, 256 k-points, bands at 50 k-points): 29 s on 4 vCPUs (AMD EPYC).", "r²SCAN single point with band energies, 4 runs (10 atoms, 256 k-points): from 14 s (bands at 115 k-points) to 42 s (bands at 320 k-points) on 16 vCPUs (AMD EPYC), summing to 1.9 min.", "BoltzTraP2, band interpolation and Boltzmann transport, 3 runs (10 atoms, 7 bands): from 5 s (50 irreducible k-points) to 6 s (270 irreducible k-points) on 4 vCPUs (AMD EPYC), summing to 17 s.", "Together these used 33 vCPU-minutes."]}}